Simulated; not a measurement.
{"formula": "Am(OH)3", "space_group": "P6_3/m", "property": "Bader charges", "method": {"name": "r²SCAN, with Bader's analysis of the density", "program": "our DFT code", "known_error": "In our tests on over 100 crystals, our DFT code's and VASP's mean charges of an element differed by 0.01 e in the median, and by about 0.3 e at most, in perchlorates, where our DFT code's match a calculation with all the electrons."}, "notes": ["A Bader charge is not an oxidation state: in a salt it's usually smaller, and in an alloy it also counts how the atoms share the space.", "Our own script averages the atoms' charges, and gives any maximum of the density on a bond between two like atoms of a non-metal or metalloid to those atoms.", "The values leave out spin–orbit coupling.", "The remaining notes are on the crystal's structure and ground state.", "Nearly all the compounds of Am from which the hull is built are copies of like elements' compounds, so a missing competing phase is likelier than usual.", "A partly filled 5f shell has several states in r²SCAN, and a calculation can end in one that is up to 0.1 eV per atom above the lowest, with another gap and another ranking of the magnetic orders. In our tests against measurement, r²SCAN bound trivalent americium too weakly, by about 0.8 eV for each Am atom, and tetravalent by 0.4. So it can make americium divalent where it really isn't.", "The ground state's moments on americium are the spins alone, without the orbital moments that spin–orbit coupling brings. In trivalent americium, the usual kind, the orbital moment cancels the spin, so americium may really have no moment.", "r²SCAN puts the filled 5f levels of americium too high and the empty ones too low, so the real gap may be much wider than r²SCAN's, as it was by 1.5 to 2 eV in our tests of three dioxides.", "The ground state's two gaps alone don't show whether spin–orbit coupling has inverted the bands.", "With spin–orbit coupling a gap in r²SCAN is usually too narrow, unless the bands are inverted, so it needn't be nearer the real one than the gap without.", "r²SCAN can choose the wrong magnetic order, or give one to a crystal that really has none."], "caution": "The crystal's structure or ground state is in some doubt; see the notes after the results.", "structure": {"cell": {"a": 6.421, "c": 3.727}, "sites": [["Am", "2c", "1/3", "2/3", 0.25], ["O", "6h", 0.3922, 0.0824, 0.25], ["H", "6h", 0.274, 0.1329, 0.25]], "relaxed_in": "r²SCAN", "starting_structure": "a guess, made by putting other elements into another crystal's structure, with its cell estimated from like compounds, by learned potentials and a fit to DFT's volumes"}, "values": {"mean_charges_e": {"Am": 2.2, "O": -1.28, "H": 0.54}, "mean_basin_volumes_Å3": {"Am": 16.5, "O": 13.6, "H": 3.1}}, "ground_state": {"method": "r²SCAN", "program": "our DFT code", "energy_above_hull_meV_per_atom": 0, "magnetic_order": "antiferromagnetic"}, "notes_on_the_results": {"notes": ["The remaining notes are on the crystal's structure and ground state.", "In its magnetic order, a distortion strains the crystal by up to 0.7% and shifts atoms by up to 0.06 Å, which is averaged out in the structure that is given."]}, "run_times": {"this_property": ["Our DFT code, r²SCAN single point with Bader charges (28 atoms, 180 k-points, spin-polarised): 49 s on 16 vCPUs (Intel Xeon)."]}}